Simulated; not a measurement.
{"formula": "K2Sb2Se3S", "space_group": "P1", "property": "effective masses", "method": {"name": "r²SCAN+rVV10 without spin–orbit coupling or phonons, as the bare bands' conductivity masses, averaged over each edge's carriers at 300 K", "program": "The DFT code and BoltzTraP2 26.3.1", "known_error": "In our tests against HSE06 with spin–orbit coupling, r²SCAN's mean masses were 8% off for the electrons of 12 semiconductors and 13% off for the holes of nine, which were mostly too light."}, "notes": ["A carrier's mass is the harmonic mean over directions.", "The distance to the next band is the least at one k-point, among the states within 0.1 eV of the edge.", "Spin–orbit coupling on its heavy atoms can change the masses markedly.", "Coordinates of k are in the reciprocal axes of the conventional cell.", "The remaining notes are on the crystal's structure and ground state.", "The gap in r²SCAN+rVV10 is typically 20 to 30% too narrow, by our tests."], "values": {"electron_mass_mₑ": 0.45, "electron_masses_by_direction_mₑ": {"at 7° from a": 0.2, "at 8° from b": 0.78, "at 9° from the normal to the ab plane": 3.9}, "electron_density_of_states_mass_mₑ": 1.2, "effective_density_of_conduction_states_at_300_K_per_cm3": 3.2e+19, "conduction_bottom_at": "near k = (−0.52, 0.46, 0.3)", "distance_to_the_next_conduction_band_eV": 0.05, "hole_mass_mₑ": 0.99, "hole_masses_by_direction_mₑ": {"at 19° from a": 0.65, "at 17° from b": 1.0, "at 13° from the normal to the ab plane": 2.1}, "hole_density_of_states_mass_mₑ": 1.0, "effective_density_of_valence_states_at_300_K_per_cm3": 2.6e+19, "valence_top_at": "zone-boundary point k = (0.5, −0.5, 0)", "distance_to_the_next_valence_band_eV": 0.39}, "structure": {"cell": {"a": 6.388, "b": 6.49, "c": 7.116, "alpha": 112.49, "beta": 110.37, "gamma": 91.81}, "sites": [["K", "1a", 0, 0, 0], ["K", "1a", 0.2932, 0.7183, 0.5099], ["Sb", "1a", 0.5618, 0.4598, 0.0246], ["Sb", "1a", 0.7442, 0.2726, 0.511], ["Se", "1a", 0.3568, 0.238, 0.5483], ["Se", "1a", 0.5165, 0.0701, 0.0382], ["Se", "1a", 0.9479, 0.4959, 0.9896], ["S", "1a", 0.7802, 0.6346, 0.4853]], "relaxed_in": "r²SCAN+rVV10", "starting_structure": "a calculated one from the Open Quantum Materials Database"}, "ground_state": {"method": "r²SCAN+rVV10", "program": "dft", "energy_above_hull_meV_per_atom": 6, "magnetic_order": "none"}, "run_times": {"this_property": ["r²SCAN+rVV10 single point with band energies, 5 runs (8 atoms, 48 k-points): from 11 s to 27 s (both of those: bands at 320 k-points) on 16 vCPUs, summing to 90 s.", "r²SCAN+rVV10 single point with band energies (8 atoms, 48 k-points, bands at 1 k-point): 20 s on 4 vCPUs (Intel Xeon).", "BoltzTraP2, band interpolation and Boltzmann transport (8 atoms, 4 bands, 622 irreducible k-points): 10 s on 4 vCPUs (Intel Xeon).", "Together these used 26 vCPU-minutes."]}}